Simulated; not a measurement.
{"formula": "NaSH", "space_group": "P2_1/m", "property": "Seebeck coefficient against doping and temperature", "of": {"carriers": "holes"}, "method": {"name": "Boltzmann equation at a constant relaxation time, on r²SCAN's bands with spin–orbit coupling", "program": "The DFT code and BoltzTraP2 26.3.1", "known_error": "In our only tests with gaps over 1 eV in r²SCAN, on three oxides and TiCoSb, whose gaps reach 2.2 eV, it fell short of all 14 measured coefficients, typically by a third."}, "notes": ["BoltzTraP2 interpolated the bands from 473 k-points that symmetry leaves distinct, and misses further points near the edges by about 1 meV.", "Each mass is that of one parabolic band with as many holes and the same conductivity or Seebeck coefficient.", "The values without an axis are for grains of all orientations side by side. In so low a symmetry the axes are the conductivity's principal ones, which are found anew at each doping and temperature.", "While one sign of carrier conducts, the coefficient depends on how the relaxation time changes with energy, and not on its length. The second set of values has scattering in proportion to the density of states, which in doped crystals missed measurements by more, nearly always falling short, and sometimes had the wrong sign.", "Doping only moves the Fermi level in the static crystal's bands, which is crude at 10²¹ per cm³. Phonon drag and polarons are left out, and whether the crystal can be so doped or so heated isn't calculated.", "The remaining notes are on the crystal's structure and ground state.", "The gap in r²SCAN is typically 20 to 30% too narrow, by our tests."], "caution": "Some of these results are doubtful; see the notes after them.", "structure": {"cell": {"a": 3.916, "b": 4.448, "c": 5.937, "beta": 99.85}, "sites": [["Na", "2e", 0.2374, 0.25, 0.2669], ["H", "2e", 0.5482, 0.25, 0.8965], ["S", "2e", 0.244, 0.25, 0.7513]], "relaxed_in": "r²SCAN", "starting_structure": "a calculated one from the Materials Project"}, "values": {"net_doping_per_cm3": [1e+18, 1e+19, 1e+20, 1e+21], "seebeck_coefficient_microvolt_per_K": {"300 K": [679, 482, 291, 130], "600 K": [780, 581, 384, 195], "900 K": [823, 625, 427, 232]}, "seebeck_coefficient_with_scattering_by_density_of_states_microvolt_per_K": {"300 K": [561, 366, 190, 80], "600 K": [705, 507, 314, 148], "900 K": [772, 574, 377, 193]}, "seebeck_coefficient_by_axis_microvolt_per_K": {"best conducting": {"300 K": [656, 459, 270, 117], "600 K": [762, 564, 367, 182], "900 K": [810, 612, 414, 221]}, "second": {"300 K": [706, 508, 315, 140], "600 K": [794, 596, 398, 205], "900 K": [834, 635, 437, 240]}, "third": {"300 K": [701, 503, 310, 140], "600 K": [792, 594, 396, 204], "900 K": [830, 632, 434, 236]}}, "conductivity_over_relaxation_time_1e18_per_ohm_m_s": {"300 K": [0.019, 0.19, 1.9, 18], "600 K": [0.017, 0.17, 1.7, 16], "900 K": [0.015, 0.15, 1.5, 15]}, "conductivity_over_relaxation_time_by_axis_1e18_per_ohm_m_s": {"best conducting": {"300 K": [0.029, 0.29, 2.8, 23], "600 K": [0.022, 0.22, 2.2, 20], "900 K": [0.019, 0.19, 1.9, 18]}, "second": {"300 K": [0.016, 0.16, 1.6, 18], "600 K": [0.017, 0.17, 1.7, 17], "900 K": [0.017, 0.17, 1.7, 16]}, "third": {"300 K": [0.011, 0.11, 1.1, 12], "600 K": [0.011, 0.11, 1.1, 11], "900 K": [0.011, 0.11, 1.1, 11]}}, "fermi_level_below_the_valence_band_top_eV": {"300 K": [-0.12, -0.06, 0.0, 0.09], "600 K": [-0.32, -0.2, -0.08, 0.06], "900 K": [-0.54, -0.37, -0.19, 0.01]}, "conductivity_mass_in_electron_masses": {"300 K": [1.5, 1.5, 1.5, 1.6], "600 K": [1.7, 1.7, 1.7, 1.7], "900 K": [1.8, 1.8, 1.8, 1.9]}, "seebeck_mass_in_electron_masses": {"300 K": [4.2, 4.2, 4.4, 5.0], "600 K": [4.6, 4.6, 4.6, 4.6], "900 K": [4.3, 4.3, 4.3, 4.2]}, "highest_power_factor_over_relaxation_time_1e10_W_per_m_K2_s": {"300 K": 29, "600 K": 62, "900 K": 80}, "doping_at_that_power_factor_per_cm3": {"300 K": 1e+21, "600 K": 1e+21, "900 K": 1e+21}, "seebeck_coefficient_at_that_power_factor_microvolt_per_K": {"300 K": 130, "600 K": 195, "900 K": 232}, "gap_of_these_bands_eV": 3.95}, "ground_state": {"method": "r²SCAN", "program": "dft", "energy_above_hull_meV_per_atom": 0, "magnetic_order": "none"}, "notes_on_the_results": {"notes": ["The bands have a gap of 3.95 eV, against a gap of 3.97 eV without spin–orbit coupling.", "Within 0.3 eV of their top, the valence bands have maxima at Γ (one valley), at Γ (one valley, 0.07 eV lower) and at the zone-boundary point k = (0, 0.5, 0.5) (one valley, 0.13 eV lower). Here k is in the reciprocal axes of the conventional cell. Valleys with a barrier of under 15 meV between them count as one.", "The highest power factor is sought among the dopings of 10¹⁷ to 10²¹ per cm³ that give the coefficient the carriers' own sign, and leave the Fermi level within 0.5 eV of the gap. At 300, 600 and 900 K it is still rising at one of those limits."]}, "run_times": {"this_property": ["r²SCAN+SOC single point with band energies, 3 runs (6 atoms, 90 k-points): from 6 s (bands at 123 k-points) to 9 s (bands at 93 k-points) on 16 vCPUs (AMD EPYC), summing to 23 s.", "BoltzTraP2, band interpolation and Boltzmann transport (6 atoms, 6 bands, 473 irreducible k-points): 8 s on 4 vCPUs (Intel Xeon).", "BoltzTraP2, band interpolation and search for valleys (6 atoms, 6 bands, 473 irreducible k-points): 5 s on 4 vCPUs (Intel Xeon).", "Together these used 7.0 vCPU-minutes."]}}